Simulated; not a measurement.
{"formula": "Tl2O", "space_group": "R-3m", "property": "relaxed structure and ground state", "method": {"name": "revPBE", "program": "dft", "in_general": "The crystal is relaxed with density functional theory in a plane-wave PAW code, using revPBE, a GGA functional, with spin. DFT starts from a learned potential's guess (PET-MAD or PET-OMat) where that lies near the starting structure, and from the starting structure too where the guess goes far. A few collinear magnetic orders are tried wherever a moment survives, and the relaxation keeps the starting symmetry unless such an order lowers it. All this is at 0 K, for perfectly ordered crystals, without zero-point energy, spin–orbit coupling, a Hubbard U or long-range dispersion forces.", "caveats": ["Spin–orbit coupling, which is left out, may narrow this gap. In our tests on 202 insulators with thallium, pooled over methods from PBE and r²SCAN to hybrids and G₀W₀, it took 0.15 eV off the gap in the median, and up to 1.0."]}, "caution": "Some of these results are doubtful; see the notes after them.", "structure": {"cell": {"a": 3.686, "c": 59.035}, "sites": [["Tl", "6c", 0, 0, 0.1092], ["Tl", "6c", 0, 0, 0.2755], ["O", "6c", 0, 0, 0.4168]], "relaxed_in": "revPBE", "starting_structure": "a measured one from the Crystallography Open Database", "before_relaxation": {"space_group": "R-3m", "cell": {"a": 3.516, "c": 37.84}, "sites": [["Tl", "6c", 0, 0, 0.123], ["Tl", "6c", 0, 0, 0.29], ["O", "6c", 0, 0, 0.417]]}}, "values": {"volume_Å3_per_atom": 38.59, "density_g_per_cm3": 6.09, "formation_energy_eV_per_atom": -0.522, "band_gap_eV": 1.19, "least_direct_gap_eV": 1.19, "magnetic_order": "none"}, "measured": ["The calculation began from the structure of COD 1528007 (Sabrowsky, Zeitschrift für anorganische und allgemeine Chemie 381, 266, 1971)."], "notes_on_the_results": {"notes": ["Relaxed Tl₂O: space group R-3m, 6 atoms in the primitive cell, 38.59 Å³ per atom, 6.09 g/cm³", "Neighbours: Tl1 has 3 O at 2.61 Å [TlO₃ trigonal pyramid]. Tl2 has 3 O at 2.61 Å [TlO₃ trigonal pyramid]. O has 6 Tl at 2.61 Å [OTl₆ octahedron]. The shortest Tl–Tl distance is 3.69 Å.", "The strongest bonds, judged by their lengths, form layers, and the shortest contact between those is Tl–Tl at 7.11 Å.", "DFT ends in this structure from a learned potential's guess, which lay near the starting structure.", "Formation energy: −0.522 eV per atom, from hcp Tl (space group P6_3/mmc) and O₂ molecules.", "Magnetism: no moments survive from a start with parallel spins.", "Band gap (revPBE): 1.19 eV, direct, at the zone-boundary point k = (0, 0.5, 1). Spin–orbit coupling, which is left out, may narrow this gap. In our tests on 202 insulators with thallium, pooled over methods from PBE and r²SCAN to hybrids and G₀W₀, it took 0.15 eV off the gap in the median, and up to 1.0. Here k is in the reciprocal axes of the conventional cell."], "on_the_method": {"caveats": ["Its layers, chains or molecules are all but unbound in this functional, so its volume probably depends on where the relaxation stopped."]}}, "run_times": {"this_calculation": ["revPBE single point (6 atoms, 100 k-points, spin-polarised): 8 s on 4 vCPUs (AMD EPYC).", "revPBE relaxation, 3 runs (6 atoms): from 4 s (100 k-points, 2 steps) to 62 s (128 k-points, 25 steps) on 4 vCPUs (AMD EPYC), summing to 79 s.", "revPBE single point with band energies, 2 runs (6 atoms, 49 k-points): 4 s (bands at 13 k-points) and 5 s (bands at 38 k-points) on 4 vCPUs (AMD EPYC).", "Together these used 6.4 vCPU-minutes."]}}